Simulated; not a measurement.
{"formula": "MgMnV4O12", "space_group": "P1", "property": "relaxed structure and formation energy", "method": {"name": "r²SCAN+U (U = 1.7 eV on Mn and 1 eV on V)", "program": "dft", "known_error": "On oxides and halides with a U in our tests, it missed measured formation enthalpies by 0.03 eV per atom and volumes by 1% on average. Its competing phases and elements may have used any of our builds. Put on one zero, their energies agreed within 0.13 meV per atom in nine of ten, but about one magnetic run in fifty ended in another state."}, "notes": ["A learned potential took the relaxation's first steps, and DFT finished it. No distortion of lower symmetry was looked for, except any that an order of spins or orbitals brings, so the crystal may be unstable against one.", "The hull is built from a list of measured and predicted phases of these elements, in the same method. Most of those were relaxed by a learned potential and then loosely by DFT, which in a few left the potential's cell as it was.", "The energies of the metals with a U, and of O₂, F₂ and Cl₂, each have a shift that is fitted to measured formation enthalpies.", "A label such as V1 counts that element's sites, in the structure's order.", "The formation energy is relative to hcp Mg, Mn's fitted energy, V's fitted energy and O₂'s fitted energy.", "The relaxed crystal is itself among the listed phases, one from the Materials Project.", "In our tests on oxides, the gap in r²SCAN with a U missed measured ones by 0.5 eV on average, and was about as often too wide as too narrow.", "r²SCAN+U can choose the wrong magnetic order, or give one to a crystal that really has none."], "caution": "Some of these results are doubtful; see the notes after them.", "values": {"formation_energy_eV_per_atom": -2.363, "energy_above_hull_meV_per_atom": 77, "band_gap_eV": 0.98, "density_g_per_cm3": 4.1, "volume_Å3_per_atom": 10.69, "magnetic_order": "ferromagnetic", "kind_of_order_is_decided_in_this_method": true, "net_moment_μB_per_formula_unit": 5.0, "dimensions_of_bonding": 3, "is_polar": true, "nearest_neighbours_Å": {"V–O": 1.63, "Mn–O": 1.94, "Mg–O": 2.01}, "neighbours": {"Mg": "6 O at 2.01 to 2.16 Å [MgO₆ octahedron, angles 74 to 107°]", "Mn": "6 O at 1.94 to 2.21 Å [MnO₆ octahedron, uneven bonds, angles 78 to 104°]", "V1": "6 O (3 at 1.63 to 1.81 and 3 at 2.04 to 2.20 Å) [VO₆ octahedron, uneven bonds, angles 79 to 104°]", "V2": "6 O at 1.63 to 2.15 Å [VO₆ octahedron, uneven bonds, angles 79 to 104°]", "V3": "6 O (1 at 1.63, 4 at 1.89 to 2.05 and 1 at 2.62 Å) [VO₆ octahedron, uneven bonds, angles 67 to 106°]", "V4": "5 O at 1.63 to 2.08 Å [VO₅ square pyramid; 1 more O at 2.65 Å]", "O1": "1 V at 1.81 Å, 1 Mn at 1.96 Å and 1 Mg at 2.12 Å", "O2": "2 V at 1.81 and 1.89 Å (148° apart) and 1 Mg at 2.08 Å", "O3, O5, O7 and O12": "2 V (1 at 1.63 and 1 at 2.00 to 2.12 Å) (143 to 148° apart)", "O4": "2 V at 1.73 and 1.98 Å (160° apart) and 1 Mn at 2.21 Å", "O6": "2 V at 1.85 and 2.62 Å, 1 Mn at 1.94 Å and 1 Mg at 2.05 Å", "O8 and O10": "1 Mn at 1.94 to 1.96 Å, 2 V at 1.98 to 2.08 Å and 1 Mg at 2.09 to 2.16 Å", "O9": "2 V at 1.72 and 2.15 Å and 1 Mn at 2.11 Å", "O11": "2 V at 1.70 and 2.20 Å and 1 Mg at 2.01 Å"}, "shortest_distances_of_other_pairs_Å": {"Mn–V": 2.96, "Mg–V": 2.98, "V–V": 3.47, "Mg–Mn": 3.52}, "lowest_mixture_of_other_formulas": [{"formula": "MgV2O6", "space_group": "C2/c", "share_of_atoms": 0.5, "formation_energy_eV_per_atom": -2.549, "structure_is_by_analogy": true}, {"formula": "MnV2O6", "space_group": "C2/m", "share_of_atoms": 0.5, "formation_energy_eV_per_atom": -2.333, "structure_is_from": "the Materials Project"}], "energy_above_that_mixture_meV_per_atom": 77}, "structure": {"cell": {"a": 4.869, "b": 5.22, "c": 7.623, "alpha": 96.74, "beta": 90.81, "gamma": 90.28}, "sites": [["Mg", "1a", -0.0003, -0.0034, 0.0023], ["Mn", "1a", 0.5029, 0.4852, 0.006], ["V", "1a", 0.0104, 0.5467, 0.7052], ["V", "1a", 0.5072, 0.0501, 0.7047], ["V", "1a", 0.5083, 0.0893, 0.2531], ["V", "1a", 0.9986, 0.6003, 0.2539], ["O", "1a", 0.1561, 0.6228, 0.9245], ["O", "1a", 0.1734, 0.9024, 0.2372], ["O", "1a", 0.1873, 0.293, 0.6344], ["O", "1a", 0.2845, 0.4027, 0.2462], ["O", "1a", 0.3176, 0.7969, 0.6425], ["O", "1a", 0.3663, 0.1409, 0.9265], ["O", "1a", 0.6136, 0.0992, 0.4577], ["O", "1a", 0.69, 0.7854, 0.1264], ["O", "1a", 0.6995, 0.4233, 0.7604], ["O", "1a", 0.7836, 0.3056, 0.1315], ["O", "1a", 0.8102, 0.9237, 0.7653], ["O", "1a", 0.8914, 0.6095, 0.4561]], "relaxed_in": "r²SCAN+U (U = 1.7 eV on Mn and 1 eV on V)", "before_relaxation": {"source": "a calculated one from the Materials Project", "space_group": "P1", "cell": {"a": 4.967, "b": 5.3, "c": 7.732, "alpha": 96.27, "beta": 90.83, "gamma": 90.24}, "sites": [["Mg", "1a", 0, 0, 0], ["Mn", "1a", 0.5025, 0.4866, 0.0051], ["V", "1a", 0.0106, 0.5516, 0.7054], ["V", "1a", 0.5071, 0.0553, 0.7034], ["V", "1a", 0.5066, 0.0874, 0.2488], ["V", "1a", 0.9982, 0.5991, 0.2503], ["O", "1a", 0.1526, 0.6238, 0.9265], ["O", "1a", 0.1724, 0.902, 0.234], ["O", "1a", 0.1929, 0.2964, 0.6381], ["O", "1a", 0.2856, 0.4027, 0.2434], ["O", "1a", 0.3117, 0.8008, 0.647], ["O", "1a", 0.3687, 0.1415, 0.9297], ["O", "1a", 0.6087, 0.0964, 0.4579], ["O", "1a", 0.6916, 0.7856, 0.1256], ["O", "1a", 0.7011, 0.4197, 0.7607], ["O", "1a", 0.785, 0.3056, 0.1313], ["O", "1a", 0.8086, 0.9211, 0.7656], ["O", "1a", 0.8957, 0.608, 0.4559]]}}, "notes_on_the_results": {"notes": ["Through its 6 O, Mg shares edges with 4 V, and corners with 4 Mn and 3 V. Through its 6 O, Mn shares a face with 1 V, edges with 2 V, and corners with 4 Mg and 4 V. Through its 5 to 6 O, each V shares a face with 0 to 1 Mn, edges with 0 to 2 Mg and 0 to 1 Mn, and corners with 0 to 2 Mg, 0 to 2 Mn and 5 to 6 V (V–O–V 119 to 160°).", "The MgV₂O₆ in the mixture lies 12 meV per atom below a measured form, which is in space group C2/m (COD 1522587).", "Learned potentials relaxed some other structures of this formula and put them higher, and DFT didn't calculate them, so one may still be lower. Of those with another symmetry than this one, the nearest is in space group C2, and is estimated to lie about 20 meV per atom higher.", "Occupations of the d shells' natural orbitals, out of 1 for each spin, with U = 1.7 eV on Mn and 1 eV on V: Mn, majority 0.99 × 3, 0.96, 0.49 and minority 0.24, 0.15, 0.08, 0.06 × 2; V1, majority 0.38, 0.36, 0.32, 0.31, 0.28 and minority 0.37, 0.34, 0.30, 0.27, 0.23; V2, majority 0.38, 0.36, 0.32, 0.29, 0.26 and minority 0.38, 0.35, 0.31, 0.27, 0.25; V3, majority 0.93, 0.35, 0.30, 0.28, 0.26 and minority 0.30, 0.25, 0.23, 0.22, 0.09. Other sites are left out.", "The electrons with a U may settle in several states, and this is the lowest that a search found in this cell.", "Whether the band gap is direct is left open, since the calculated cell is nearly 2 copies of a smaller one, whose bands it folds together."]}, "run_times": {"relaxation_and_ground_state": ["The learned potential PET-OMat, first guess at the structure, which DFT may not use (18 atoms): 10 s on 4 vCPUs (Intel Xeon).", "r²SCAN+U single point, 26 runs (spin-polarised): from 8 s (18 atoms, 60 k-points, light settings) to 2.5 min (72 atoms, 48 k-points) on 16 vCPUs, summing to 16 min.", "r²SCAN+U single point, 2 runs (18 atoms, 24 k-points, spin-polarised, light settings): 11 to 29 s each on 4 vCPUs.", "r²SCAN+U search for the lowest filling of the orbitals, 2 runs (18 atoms, 18 k-points, spin-polarised, light settings): 64 to 81 s each on 4 vCPUs (Intel Xeon).", "r²SCAN+U relaxation, 3 runs (spin-polarised): from 35 s (18 atoms, 90 k-points, 10 steps) to 4.2 min (72 atoms, 16 k-points, 7 steps) on 16 vCPUs, summing to 5.4 min.", "r²SCAN+U single point with band energies, 2 runs (18 atoms, 192 k-points, spin-polarised): 40 s (bands at 52 k-points) and 2.5 min (bands at 336 k-points) on 16 vCPUs.", "Together these used 6.7 vCPU-hours."]}}